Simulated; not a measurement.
{"formula": "CrO3", "space_group": "Ama2", "property": "point defect", "of": {"defect": "N on O's site", "site": ["O", "4a", 0, 0, 0.1158]}, "method": {"name": "r²SCAN+rVV10 supercell at one k-point, searched from several starting structures in PBEsol, corrected for its size, and set against HSE06's band edges", "program": "VASP 6.6.1, with our DFT code for the band edges and the permittivity, and pydefect 0.10.1 for the correction", "known_error": "Twenty-four acceptors' levels were 0.26 eV from measured ones on average, and mostly too deep; formation energies were 0.5 eV off for Schottky and Frenkel pairs, nearly all in halides, and a like calculation of neutral oxygen vacancies was 0.8 eV off."}, "notes": ["Charges from +3 to −1 were calculated, in a supercell of 64 atoms whose images lie 10.0 Å apart. There, at one mean-value k-point, away from Γ, VASP relaxed 18 defect structures with PBEsol, and then, with r²SCAN+rVV10, the best at each charge that the defect held. A relaxation stops, often at its first step in the second functional, once it is predicted to gain under 4 meV more in the first or 8 meV in the second, and that gain is counted. One that runs out of steps may have up to 50 meV left. The size correction (after Kumagai and Oba) uses a static permittivity of 3.9 to 11.0 by axis. Of three sites it is on the one that is lowest at a charge of −1, by 0.45 and 0.49 eV in PBEsol. Its other charges were started only there, and on another site its levels may differ.", "Only the nearest neighbours are listed, so longer bonds may be left out.", "The remaining notes are on the crystal's structure and ground state.", "The gap in r²SCAN+rVV10 is typically 20 to 30% too narrow, by our tests."], "caution": "Some of these results are doubtful; see the notes after them.", "values": {"stable_charges": null, "transition_levels": null, "formation_energy_with_fermi_level_at_valence_band_top_eV": null, "formation_energy_with_fermi_level_in_mid_gap_eV": null}, "structure": {"cell": {"a": 5.684, "b": 8.253, "c": 4.683}, "sites": [["Cr", "4b", 0.25, 0.1033, 0], ["O", "4a", 0, 0, 0.1158], ["O", "4b", 0.25, 0.1192, 0.6679], ["O", "4b", 0.25, 0.2778, 0.1313]], "relaxed_in": "r²SCAN+rVV10", "starting_structure": "a calculated one from the Materials Project"}, "ground_state": {"method": "r²SCAN+rVV10", "program": "our DFT code", "energy_above_hull_meV_per_atom": 43, "magnetic_order": "none"}, "notes_on_the_results": {"notes": ["The band edges are HSE06's, by our DFT code, 3.4 eV apart. Aligned by the mean electrostatic potential, HSE06's valence-band top lies 0.73 eV below r²SCAN+rVV10's, and its conduction-band bottom 0.46 eV above r²SCAN+rVV10's, whose gap is 2.22 eV with the supercell's settings. Unless it is said below, a deep level stays put while those edges move, so its depth changes by that edge's shift.", "The defect's levels aren't settled, since at a charge of +1 a run didn't finish or didn't settle, and at a charge of +3 and +2 the whole cell rearranged. Started from the same rearrangement, the perfect supercell gains nothing that matters in PBEsol, so the rearrangement is the defect's own, and reaches too far for this cell.", "The study goes on without counting those runs of the defect, so none of the numbers below is settled. That leaves no calculated state at a charge of +3 and +2, though one there may be stable. It may lie far lower, so any formation energy below may be far too high, and any charge beyond those that were calculated is a guess. As the Fermi level rises through the gap, the defect's charge goes from +1 to 0, then −1. (+1/0) lies 1.98 eV above the valence-band top and 1.43 eV below the conduction-band bottom. (0/−1) lies 2.32 eV above the valence-band top and 1.09 eV below the conduction-band bottom. A missing state could only deepen the acceptor level.", "At a charge of −1, it has 2 Cr at 1.72 Å, where O had 2 Cr at 1.74 Å. At a charge of 0, with one unpaired electron and 67% of the atoms' spin on two Cr, it has 1 O at 1.35 Å and 2 Cr at 1.88 Å, where O had 2 Cr at 1.74 Å, and lies 0.7 Å off the site, and one O atom has moved 2.0 Å towards the defect's site. At a charge of +1, it has 1 O at 1.32 Å and 2 Cr at 1.90 to 1.93 Å, where O had 2 Cr at 1.74 Å, and lies 0.5 Å off the site, and one O atom has moved 1.9 Å towards the defect's site.", "Formation energy, not settled: 4.84 eV with the Fermi level in mid-gap (3.13 eV at the valence-band top and 4.02 eV at the conduction-band bottom), with chemical potentials, counted from the elements at 0 K, of −1.03 eV for N and 0.00 eV for O, in equilibrium with N₂ gas at 1000 K and 1 bar. By these energies the crystal can't form from O₂ at 1000 K and 1 bar (−1.10 eV for O), so, of the growths that its competing phases allow, the one that needs the least of that gas is taken, whether or not it is the best. These energies put the crystal 28 meV per atom above its competing phases of other formulas, which is within the functional's error, so it is taken as level with them, which narrows the chemical potentials' range or fixes them.", "At a charge of −1 the defect can capture a hole from the valence-band top, which frees 2.32 eV. Its luminescence isn't settled, since its levels aren't, so these numbers are only for information. The atoms then rearrange, by 14.5 amu^½ Å in mass-weighted distance, and give 0.76 eV to phonons, so the emission peaks at 1.56 eV. Of that relaxation, 0.16 eV is the correction for the cell's size, mostly for the ions' polarisation beyond it. The motion and its forces are only those within the cell. An atom moves by 1.5 Å or more, so that distance is too long if a like site lies nearer. By the forces that set off that motion, the phonons' mean energy is 50 meV, and so the Huang–Rhys factor is 15. That makes the band 0.46 eV wide at half its height in the cold, and 0.53 eV at 300 K. The two states' parabolas cross 0.81 eV up, which is the classical barrier to capture without light. Any error in HSE06's gap passes into these energies.", "At a charge of +3, +2, +1 and 0 at least one starting structure didn't settle, or rearranged the whole cell, and is left out.", "These further numbers aren't settled. States at a charge of +3 and +2 aren't counted, since the whole cell rearranged. If they are counted, then by r²SCAN+rVV10's own states, at +3, +2, +1, 0 and −1, (+3/+2) lies 1.13 eV above the valence-band top, and (+2/+1) lies 1.20 eV above the valence-band top."]}, "run_times": {"this_property": ["Our DFT code, r²SCAN single point, 2 runs (8 atoms): 6 s (90 k-points) and 12 s (384 k-points) on 4 vCPUs (AMD EPYC).", "Our DFT code, r²SCAN single point with band energies, 3 runs (8 atoms, 90 k-points): from 8 s (bands at 34 k-points) to 14 s (bands at 103 k-points) on 4 vCPUs (AMD EPYC), summing to 33 s.", "Our DFT code, HSE06 single point with band energies (8 atoms, 90 k-points, bands at 2 k-points): 33 s on 16 vCPUs (AMD EPYC).", "Our DFT code, r²SCAN single point with band energies (8 atoms, 180 k-points, bands at 4 k-points): 7 s on 4 vCPUs (AMD EPYC).", "Our DFT code, r²SCAN DFPT Γ-point phonons, permittivity and Born charges with their ground state (8 atoms, 144 k-points, further k-points of its own for the field's response): 13 s on 16 vCPUs (AMD EPYC).", "pydefect, finite-size charge corrections, 17 runs: 2 to 3 s each on 4 vCPUs (AMD EPYC), summing to 44 s.", "Its runs, timed or not, include those on the perfect crystal, and any on an element, but not those behind its hull of competing phases."]}}